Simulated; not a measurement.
{"formula": "Cs2Pm2ZrS6", "space_group": "C2/m", "property": "band gap", "method": {"name": "HSE06, without phonons or spin–orbit coupling", "program": "our DFT code", "known_error": "In our tests on six semiconductors with 4f electrons in the core, HSE06's gap was narrower than the measured one, mostly an edge of absorption, by 0.35 eV on average and by up to 0.6."}, "notes": ["Real 4f levels can lie within the gap, and absorb light below it.", "Coordinates of k are in the reciprocal axes of the conventional cell.", "The remaining notes are on the crystal's structure and ground state.", "Pm is calculated as trivalent, with its 4f electrons held in the core, so their moment and levels are left out. Its PAW file is pslibrary's, regenerated with an added f projector that was set by agreement with VASP."], "structure": {"cell": {"a": 6.964, "b": 11.967, "c": 8.499, "beta": 106.41}, "sites": [["Cs", "4g", 0, 0.1708, 0], ["Pm", "4h", 0, 0.3336, 0.5], ["Zr", "2c", 0, 0, 0.5], ["S", "4i", 0.246, 0, 0.3205], ["S", "8j", 0.2177, 0.1549, 0.6806]], "relaxed_in": "r²SCAN+rVV10", "starting_structure": "a calculated one from the Alexandria database"}, "values": {"band_gap_eV": 2.82, "gap_type": "indirect", "valence_top_at": "Γ", "conduction_bottom_at": "zone-boundary point k = (0, 1, 0)", "least_direct_gap_eV": 3.01, "least_direct_gap_at": "zone-boundary point k = (0, 1, 0)"}, "ground_state": {"method": "r²SCAN+rVV10", "program": "our DFT code", "energy_above_hull_meV_per_atom": 25, "band_gap_eV": 2.23, "magnetic_order_without_4f_moments": "none"}, "run_times": {"this_property": ["Our DFT code, HSE06 single point with band energies (11 atoms, 30 k-points, bands at 5 k-points): 3.8 min on 16 vCPUs (Intel Xeon)."]}}